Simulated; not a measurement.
{"formula": "LaPdGa2Ge", "space_group": "Imm2", "property": "electron–phonon coupling and superconductivity", "method": {"name": "An attempt at harmonic phonons and their coupling to the electrons by linear response in r²SCAN, without spin–orbit coupling", "program": "dft", "known_error": "In our tests, several metals that have been made had an imaginary phonon in PBEsol, and of the 48 that didn't, three had one in r²SCAN."}, "structure": {"cell": {"a": 4.235, "b": 4.306, "c": 10.732}, "sites": [["La", "2a", 0, 0, 0], ["Pd", "2b", 0, 0.5, 0.2532], ["Ga", "2a", 0, 0, 0.6202], ["Ga", "2b", 0, 0.5, 0.7462], ["Ge", "2a", 0, 0, 0.3852]], "relaxed_in": "r²SCAN", "starting_structure": "a calculated one from the Alexandria database"}, "values": {"electron_phonon_coupling_lambda": null, "superconducting_temperature_K": null}, "ground_state": {"method": "r²SCAN", "program": "dft", "energy_above_hull_meV_per_atom": 13, "magnetic_order": "none"}, "notes_on_the_results": {"notes": ["No value is given. In r²SCAN it has an imaginary harmonic phonon, of 4.9i meV at q = (0, 0, 1) in the reciprocal axes of the cell that is given. The crystal may distort, or be held by its atoms' own motion, or the functional may be wrong. A mode this small can also come from too few k-points. In that phonon, Ga has 40% of the atoms' mean square displacement, Pd 36% and Ge 20%. That displacement is 100% along a. Of the mean square motion between Ga and its nearest neighbours (Ga, Pd and Ge), 1% is along the bonds and the rest across them."]}, "run_times": {"this_property": ["r²SCAN single point, 2 runs (5 atoms): 12 s (120 k-points) and 22 s (864 k-points) on 4 vCPUs (Intel Xeon).", "r²SCAN relaxation (5 atoms, 432 k-points, 2 steps): 13 s on 4 vCPUs (Intel Xeon).", "r²SCAN DFPT electron–phonon coupling with its ground state, Boltzmann resistivity and Eliashberg equations, stopped early after an imaginary phonon (5 atoms, 432 k-points, 16-point q-mesh): 2.3 min on 60 vCPUs (AMD EPYC).", "Together these used 2.4 vCPU-hours."]}}